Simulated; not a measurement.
{"formula": "Eu2CrO3", "space_group": "Immm", "property": "relaxed structure and formation energy", "method": {"name": "r²SCAN+U (U = 1 eV on Cr)", "program": "dft", "known_error": "On oxides and halides with a U in our tests, it missed measured formation enthalpies by 0.03 eV per atom and volumes by 1% on average. Its competing phases and elements may have used any of our builds. Put on one zero, their energies agreed within 0.13 meV per atom in nine of ten, but about one magnetic run in fifty ended in another state."}, "notes": ["A learned potential took the relaxation's first steps, and DFT finished it. No distortion of lower symmetry was looked for, except any that an order of spins or orbitals brings, so the crystal may be unstable against one.", "The hull is built from a list of measured and predicted phases of these elements, in the same method. Most of those were relaxed by a learned potential and then loosely by DFT, which in a few left the potential's cell as it was.", "The energies of the metals with a U, and of O₂, F₂ and Cl₂, each have a shift that is fitted to measured formation enthalpies.", "A label such as O1 counts that element's sites, in the structure's order.", "The formation energy is relative to distorted bcc Eu (antiferromagnetic in r²SCAN), Cr's fitted energy and O₂'s fitted energy.", "Our list of phases has no other structure of this formula, so none was compared.", "r²SCAN can make the volume of a compound of divalent Eu 5% too small.", "r²SCAN+U can choose the wrong magnetic order, or give one to a crystal that really has none."], "caution": "Some of these results are doubtful; see the notes after them.", "values": {"formation_energy_eV_per_atom": -2.776, "energy_above_hull_meV_per_atom": 45, "band_gap_eV": 0.0, "states_at_fermi_level_per_eV_per_atom": 0.68, "unenhanced_sommerfeld_coefficient_mJ_per_K2_per_mol_of_atoms": 1.6, "density_g_per_cm3": 7.89, "volume_Å3_per_atom": 14.17, "magnetic_order": "antiferromagnetic", "kind_of_order_is_decided_in_this_method": true, "net_moment_μB_per_formula_unit": 0.0, "dimensions_of_bonding": 3, "is_polar": false, "nearest_neighbours_Å": {"Cr–O": 1.94, "Eu–O": 2.42}, "neighbours": {"Eu": "7 O (1 at 2.42, 2 at 2.54 and 4 at 2.61 Å) and 4 Cr at 3.20 Å", "Cr": "4 O (2 at 1.94 and 2 at 2.03 Å) and 8 Eu at 3.20 Å", "O1": "2 Cr at 1.94 Å (180° apart) and 4 Eu at 2.54 Å", "O2": "1 Cr at 2.03 Å and 5 Eu (1 at 2.42 and 4 at 2.61 Å)"}, "shortest_distances_of_other_pairs_Å": {"Eu–Eu": 3.48, "Cr–Cr": 3.48}, "lowest_mixture_of_other_formulas": [{"formula": "Eu2CrO4", "space_group": "I4/mmm", "share_of_atoms": 0.467, "formation_energy_eV_per_atom": -3.045, "structure_is_by_analogy": true}, {"formula": "Eu6O7", "space_group": "C2/m", "share_of_atoms": 0.433, "formation_energy_eV_per_atom": -3.23, "structure_is_from": "our own calculations"}, {"formula": "Cr", "share_of_atoms": 0.1}], "energy_above_that_mixture_meV_per_atom": 45}, "structure": {"cell": {"a": 3.479, "b": 3.874, "c": 12.617}, "sites": [["Eu", "4i", 0, 0, 0.3532], ["Cr", "2a", 0, 0, 0], ["O", "2d", 0.5, 0, 0.5], ["O", "4i", 0, 0, 0.1611]], "relaxed_in": "r²SCAN+U (U = 1 eV on Cr)", "before_relaxation": {"source": "a calculated one from the Open Quantum Materials Database", "space_group": "Immm", "cell": {"a": 3.336, "b": 3.917, "c": 12.583}, "sites": [["Eu", "4i", 0, 0, 0.3486], ["Cr", "2a", 0, 0, 0], ["O", "2d", 0.5, 0, 0.5], ["O", "4i", 0, 0, 0.1616]]}}, "notes_on_the_results": {"notes": ["The states at the Fermi level are averaged over about 0.1 eV. Its bands overlap so little that this average may be what gives it most of them, so they and the Sommerfeld coefficient are only rough.", "Through its 7 O, Eu shares faces with 2 Eu, edges with 7 Eu and 4 Cr, and corners with 6 Eu and 1 Cr. Through its 4 O, Cr shares edges with 8 Eu, and corners with 2 Eu and 2 Cr (Cr–O–Cr 180°).", "The relaxed crystal is itself among the listed phases, one from OQMD.", "The lowest calculated mixture of competing phases rests on the fitted energy of Cr, with which that metal's compounds are usually off by 0.1 eV for each of its atoms, and seldom by over 0.3. Alloys and other metal-rich compounds of Cr are left out in r²SCAN+U, and one of them might lower the mixture.", "In its magnetic order, a distortion strains the crystal by up to 0.3%, which is averaged out in the structure that is given.", "Occupations of the d shells' natural orbitals, out of 1 for each spin, with U = 1 eV on Cr: Cr, majority 0.98, 0.97, 0.96, 0.75, 0.29 and minority 0.21, 0.19, 0.10, 0.09, 0.07.", "The electrons with a U may settle in several states, and this is the lowest that a search found in this cell.", "Any gap is under 0.05 eV, as the valence and conduction bands touch or nearly do. r²SCAN puts europium's filled 4f states too high, which often closes a gap. In that functional the crystal's electrons nearly fill whole bands, so the real one may well be a semiconductor."]}, "run_times": {"relaxation_and_ground_state": ["The learned potential PET-OMat, first guess at the structure, which DFT may not use (6 atoms): 12 s on 4 vCPUs (Intel Xeon).", "r²SCAN+U single point, 16 runs (spin-polarised): from 10 s (6 atoms, 144 k-points) to 46 s (6 atoms, 1,024 k-points) on 4 vCPUs (Intel Xeon), summing to 5.3 min.", "r²SCAN+U single point, 5 runs (spin-polarised): from 5 s (12 atoms, 144 k-points, light settings) to 3.2 min (12 atoms, 512 k-points) on 16 vCPUs, summing to 3.9 min.", "r²SCAN+U search for the lowest filling of the orbitals, 2 runs (spin-polarised, light settings): 17 s (12 atoms, 20 k-points) and 32 s (6 atoms, 40 k-points) on 4 vCPUs (Intel Xeon).", "r²SCAN+U relaxation, 3 runs (spin-polarised): from 6 s (6 atoms, 480 k-points, 4 steps) to 12 s (12 atoms, 240 k-points, 6 steps) on 16 vCPUs (AMD EPYC), summing to 25 s.", "r²SCAN+U single point with band energies (12 atoms, 512 k-points, bands at 414 k-points, spin-polarised): 55 s on 16 vCPUs (AMD EPYC).", "Together these used 1.8 vCPU-hours."]}}